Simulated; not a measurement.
{"material": "GaN/In₀.₁₈₇₅Al₀.₁₈₇₅Ga₀.₆₂₅N on GaN(10−10)", "family": "junctions of wurtzite nitrides and oxides", "design": {"substrate": "GaN", "face": "10-10", "first": "GaN", "second": "In0.1875Al0.1875Ga0.625N"}, "junction": "GaN/In₀.₁₈₇₅Al₀.₁₈₇₅Ga₀.₆₂₅N on GaN(10−10)", "substrate": "GaN", "face": "10-10", "method": "VASP. Each layer is strained to the substrate's lattice and relaxed in r²SCAN+rVV10. Its band edges are HSE06's, plus the shift that spin–orbit coupling gives the valence edge in r²SCAN. A superlattice of the two, relaxed in r²SCAN, lines them up. An alloy's conduction edge is the centre of its lowest unfolded valley.", "check_against_measurements": {"summary": "Against ten measured wurtzite junctions, all with GaN or ZnO as one side, changes in the barrier for holes were worse than predicting none. That comes from ScAlN on GaN, which missed a second-hand value (Jin et al., 2020, as quoted by Lonergan et al., 2026) by 0.79 eV. Our DFT code gives the same barrier within 0.01, and the cause is unchecked. Scandium was left out of these rules after that was seen. The other nine missed by 0.07 on average, where their measured barriers average only 0.11 and none is over 0.25, so they miss the bar too. Of four barriers for electrons, two came out at about half the measured value, and one at over twice it. Larger barriers are unchecked, and the gaps weren't scored.", "properties": {"barrier for electrons": {"bar": "missed, with only four measured junctions against the six needed, which were 0.18 eV off on barriers that average 0.33", "least_change_taken_as_resolved": "0.35 eV"}, "barrier for holes": {"bar": "missed, with an error in a change of 0.25 eV, or 0.09 without one junction with scandium, where predicting no change has 0.17 and the bar is half of that", "least_change_taken_as_resolved": "0.35 eV"}}, "failed": {"barrier for holes, counting one junction with scandium, which was then left out of the family": "an error in a change of 0.25 eV, against a bar of 0.09 and 0.17 for predicting no change"}}, "limits": "The atoms are at rest and the interfaces abrupt. Each layer is taken as coherent and uniform, whether or not it could be grown so. This method's gaps are mostly too small, by up to about 0.3 eV in cubic III–V compounds, 0.5 in cubic II–VI ones and 0.9 in ZnO, so it can close a narrow gap that is really open. An alloy's small cell can split its top valence bands without any strain, which lifts its valence edge. The small cell also mixes the valleys, so the conduction edge can lie 0.3 eV above the cell's lowest level, and is then uncertain by about 0.1. ", "definition": "A barrier is the step in energy that a carrier meets in passing from the first layer into the second, as the mean of the superlattice's two interfaces. For electrons it is the second layer's conduction edge less the first's, and for holes the first layer's valence edge less the second's.", "barriers_eV": {"HSE06": {"electrons": -0.259, "holes": 0.004}, "HSE06 with spin–orbit coupling": {"electrons": -0.259, "holes": 0.006}}, "alignment_as_calculated": "of type II, with electrons in the second layer and holes in the first, whose edges lie 2.96 eV apart, though its smaller barrier is near enough to zero for the method's error to change the type", "first_layer": {"material": "GaN", "cell": "four atoms", "unstrained_a_by_Vegards_law_A": 3.182, "mean_strain_in_plane_percent": 0.0, "strain_along_growth_axis_percent": -0.0, "mean_tensile_stress_in_plane_GPa": 0.0, "mean_bond_lengths_A": {"Ga–N": 1.947}, "band_gap_eV": {"HSE06": 3.224, "HSE06 with spin–orbit coupling": 3.222}, "HSE06_valleys_above_conduction_edge_eV": {"Γ": [-0.0], "U": [2.18, 2.18, 2.18], "K": [3.11], "M": [3.15, 3.15, 3.15]}, "r2SCAN_splitting_of_top_two_valence_bands_eV": 0.004, "structure_before_relaxing": {"cell_A": [[5.181, 0.0, 0.0], [0.0, 3.182, 0.0], [0.0, -1.591, 2.756]], "symbols": ["Ga", "N", "Ga", "N"], "positions_A": [[1.295, 0.0, 1.837], [3.238, 0.0, 1.837], [3.886, 1.591, 0.919], [0.648, 1.591, 0.919]]}, "structure_after_relaxing": {"cell_A": [[5.181, 0.0, 0.0], [0.0, 3.182, 0.0], [0.0, -1.591, 2.756]], "symbols": ["Ga", "N", "Ga", "N"], "positions_A": [[1.291, 0.0, 1.837], [3.243, 0.0, 1.837], [3.881, 1.591, 0.919], [0.652, 1.591, 0.919]]}}, "second_layer": {"material": "In0.1875Al0.1875Ga0.625N", "cell": "one special quasirandom structure of 32 atoms", "unstrained_a_by_Vegards_law_A": 3.235, "mean_strain_in_plane_percent": -1.39, "strain_along_growth_axis_percent": 0.98, "mean_tensile_stress_in_plane_GPa": -5.5, "mean_bond_lengths_A": {"Al–N": 1.894, "Ga–N": 1.951, "In–N": 2.095}, "band_gap_eV": {"HSE06": 2.97, "HSE06 with spin–orbit coupling": 2.969}, "HSE06_valleys_above_conduction_edge_eV": {"Γ": [0.0], "U": [2.27, 2.34, 2.28], "M": [2.97, 3.33, 3.06], "K": [3.22]}, "r2SCAN_splitting_of_top_two_valence_bands_by_strain_and_the_cells_low_symmetry_eV": 0.102, "structure_before_relaxing": {"cell_A": [[10.362, 0.0, 0.0], [0.0, 6.364, 0.0], [0.0, -3.182, 5.651]], "symbols": ["Ga", "N", "Al", "N", "Al", "N", "Ga", "N", "Ga", "N", "In", "N", "In", "N", "Ga", "N", "Ga", "N", "Ga", "N", "Ga", "N", "In", "N", "Ga", "N", "Ga", "N", "Ga", "N", "Al", "N"], "positions_A": [[1.295, 0.0, 1.884], [3.238, 0.0, 1.884], [3.886, 1.591, 0.942], [0.648, 1.591, 0.942], [1.295, -1.591, 4.709], [3.238, -1.591, 4.709], [3.886, 0.0, 3.767], [0.648, 0.0, 3.767], [1.295, 3.182, 1.884], [3.238, 3.182, 1.884], [3.886, 4.773, 0.942], [0.648, 4.773, 0.942], [1.295, 1.591, 4.709], [3.238, 1.591, 4.709], [3.886, 3.182, 3.767], [0.648, 3.182, 3.767], [6.476, 0.0, 1.884], [8.419, 0.0, 1.884], [9.067, 1.591, 0.942], [5.829, 1.591, 0.942], [6.476, -1.591, 4.709], [8.419, -1.591, 4.709], [9.067, 0.0, 3.767], [5.829, 0.0, 3.767], [6.476, 3.182, 1.884], [8.419, 3.182, 1.884], [9.067, 4.773, 0.942], [5.829, 4.773, 0.942], [6.476, 1.591, 4.709], [8.419, 1.591, 4.709], [9.067, 3.182, 3.767], [5.829, 3.182, 3.767]]}, "structure_after_relaxing": {"cell_A": [[10.362, 0.0, 0.0], [0.0, 6.364, 0.0], [0.0, -3.182, 5.658]], "symbols": ["Ga", "N", "Al", "N", "Al", "N", "Ga", "N", "Ga", "N", "In", "N", "In", "N", "Ga", "N", "Ga", "N", "Ga", "N", "Ga", "N", "In", "N", "Ga", "N", "Ga", "N", "Ga", "N", "Al", "N"], "positions_A": [[1.298, 0.02, 1.89], [3.238, 0.115, 1.928], [3.84, 1.591, 0.954], [0.669, 1.597, 0.87], [1.316, -1.602, 4.71], [3.233, -1.61, 4.775], [3.896, -0.023, 3.756], [0.781, -0.129, 3.727], [1.229, 3.176, 1.921], [3.176, 3.044, 1.949], [3.916, 4.745, 0.967], [0.6, 4.783, 1.06], [1.276, 1.627, 4.729], [3.371, 1.588, 4.619], [3.899, 3.188, 3.751], [0.548, 3.335, 3.741], [6.461, 0.03, 1.862], [8.379, 0.031, 1.775], [9.07, 1.592, 0.915], [5.745, 1.607, 0.933], [6.427, -1.607, 4.739], [8.352, -1.72, 4.778], [9.04, -0.031, 3.751], [5.871, -0.008, 3.748], [6.513, 3.152, 1.891], [8.464, 3.161, 1.946], [9.009, 4.781, 0.951], [6.019, 4.757, 0.929], [6.486, 1.609, 4.699], [8.437, 1.715, 4.749], [9.028, 3.208, 3.782], [5.842, 3.191, 3.735]]}}, "superlattice_before_relaxing": {"cell_A": [[10.362, 0.0, 0.0], [0.0, 6.364, 0.0], [0.0, 0.0, 22.339]], "symbols": ["Ga", "N", "Ga", "N", "Ga", "N", "Ga", "N", "Ga", "N", "Ga", "N", "Ga", "N", "Ga", "N", "Ga", "N", "Ga", "N", "Ga", "N", "Ga", "N", "Ga", "N", "Ga", "N", "Ga", "N", "Ga", "N", "Ga", "N", "Ga", "N", "Ga", "N", "Ga", "N", "Ga", "N", "Ga", "N", "Ga", "N", "Ga", "N", "Ga", "N", "Ga", "N", "Ga", "N", "Ga", "N", "Ga", "N", "Ga", "N", "Ga", "N", "Ga", "N", "Ga", "N", "Al", "N", "Al", "N", "Ga", "N", "Ga", "N", "In", "N", "In", "N", "Ga", "N", "Ga", "N", "Ga", "N", "Ga", "N", "In", "N", "Ga", "N", "Ga", "N", "Ga", "N", "Al", "N", "Ga", "N", "Al", "N", "Al", "N", "Ga", "N", "Ga", "N", "In", "N", "In", "N", "Ga", "N", "Ga", "N", "Ga", "N", "Ga", "N", "In", "N", "Ga", "N", "Ga", "N", "Ga", "N", "Al", "N"], "positions_A": [[1.291, 0.0, 1.837], [3.243, -0.0, 1.837], [3.881, 1.591, 0.919], [0.652, 1.591, 0.919], [1.291, 4.773, 4.593], [3.243, 4.773, 4.593], [3.881, 6.364, 3.674], [0.652, 0.0, 3.674], [1.291, 3.182, 7.348], [3.243, 3.182, 7.348], [3.881, 4.773, 6.43], [0.652, 4.773, 6.43], [1.291, 1.591, 10.104], [3.243, 1.591, 10.104], [3.881, 3.182, 9.185], [0.652, 3.182, 9.186], [1.291, 3.182, 1.837], [3.243, 3.182, 1.837], [3.881, 4.773, 0.919], [0.652, 4.773, 0.919], [1.291, 1.591, 4.593], [3.243, 1.591, 4.593], [3.881, 3.182, 3.674], [0.652, 3.182, 3.674], [1.291, 0.0, 7.348], [3.243, -0.0, 7.348], [3.881, 1.591, 6.43], [0.652, 1.591, 6.43], [1.291, 4.773, 10.104], [3.243, 4.773, 10.104], [3.881, 6.364, 9.185], [0.652, -0.0, 9.186], [6.472, 0.0, 1.837], [8.424, -0.0, 1.837], [9.062, 1.591, 0.919], [5.833, 1.591, 0.919], [6.472, 4.773, 4.593], [8.424, 4.773, 4.593], [9.062, 6.364, 3.674], [5.833, 0.0, 3.674], [6.472, 3.182, 7.348], [8.424, 3.182, 7.348], [9.062, 4.773, 6.43], [5.833, 4.773, 6.43], [6.472, 1.591, 10.104], [8.424, 1.591, 10.104], [9.062, 3.182, 9.185], [5.833, 3.182, 9.186], [6.472, 3.182, 1.837], [8.424, 3.182, 1.837], [9.062, 4.773, 0.919], [5.833, 4.773, 0.919], [6.472, 1.591, 4.593], [8.424, 1.591, 4.593], [9.062, 3.182, 3.674], [5.833, 3.182, 3.674], [6.472, 0.0, 7.348], [8.424, -0.0, 7.348], [9.062, 1.591, 6.43], [5.833, 1.591, 6.43], [6.472, 4.773, 10.104], [8.424, 4.773, 10.104], [9.062, 6.364, 9.185], [5.833, -0.0, 9.186], [1.298, 0.02, 12.913], [3.238, 0.115, 12.951], [3.84, 1.591, 11.976], [0.669, 1.597, 11.893], [1.316, 4.762, 15.732], [3.233, 4.754, 15.798], [3.896, 6.341, 14.779], [0.781, 6.235, 14.75], [1.229, 3.176, 12.944], [3.176, 3.044, 12.972], [3.916, 4.745, 11.989], [0.6, 4.783, 12.083], [1.276, 1.627, 15.751], [3.371, 1.588, 15.642], [3.899, 3.188, 14.773], [0.548, 3.335, 14.764], [6.461, 0.03, 12.885], [8.379, 0.031, 12.797], [9.07, 1.592, 11.938], [5.745, 1.607, 11.955], [6.427, 4.757, 15.762], [8.352, 4.644, 15.801], [9.04, 6.333, 14.774], [5.871, 6.356, 14.77], [6.513, 3.152, 12.913], [8.464, 3.161, 12.968], [9.009, 4.781, 11.973], [6.019, 4.757, 11.951], [6.486, 1.609, 15.721], [8.437, 1.715, 15.771], [9.028, 3.208, 14.804], [5.842, 3.191, 14.758], [1.298, 3.202, 18.571], [3.238, 3.297, 18.609], [3.84, 4.773, 17.634], [0.669, 4.779, 17.551], [1.316, 1.58, 21.39], [3.233, 1.572, 21.456], [3.896, 3.159, 20.437], [0.781, 3.053, 20.408], [1.229, 6.358, 18.602], [3.176, 6.226, 18.63], [3.916, 1.563, 17.648], [0.6, 1.601, 17.741], [1.276, 4.809, 21.409], [3.371, 4.77, 21.3], [3.899, 0.006, 20.431], [0.548, 0.153, 20.422], [6.461, 3.212, 18.543], [8.379, 3.213, 18.455], [9.07, 4.774, 17.596], [5.745, 4.789, 17.613], [6.427, 1.575, 21.42], [8.352, 1.462, 21.459], [9.04, 3.151, 20.432], [5.871, 3.174, 20.428], [6.513, 6.334, 18.571], [8.464, 6.343, 18.627], [9.009, 1.599, 17.631], [6.019, 1.575, 17.609], [6.486, 4.791, 21.38], [8.437, 4.897, 21.43], [9.028, 0.026, 20.462], [5.842, 0.009, 20.416]]}, "superlattice_after_relaxing": {"cell_A": [[10.362, 0.0, 0.0], [0.0, 6.364, 0.0], [0.0, 0.0, 22.339]], "symbols": ["Ga", "N", "Ga", "N", "Ga", "N", "Ga", "N", "Ga", "N", "Ga", "N", "Ga", "N", "Ga", "N", "Ga", "N", "Ga", "N", "Ga", "N", "Ga", "N", "Ga", "N", "Ga", "N", "Ga", "N", "Ga", "N", "Ga", "N", "Ga", "N", "Ga", "N", "Ga", "N", "Ga", "N", "Ga", "N", "Ga", "N", "Ga", "N", "Ga", "N", "Ga", "N", "Ga", "N", "Ga", "N", "Ga", "N", "Ga", "N", "Ga", "N", "Ga", "N", "Ga", "N", "Al", "N", "Al", "N", "Ga", "N", "Ga", "N", "In", "N", "In", "N", "Ga", "N", "Ga", "N", "Ga", "N", "Ga", "N", "In", "N", "Ga", "N", "Ga", "N", "Ga", "N", "Al", "N", "Ga", "N", "Al", "N", "Al", "N", "Ga", "N", "Ga", "N", "In", "N", "In", "N", "Ga", "N", "Ga", "N", "Ga", "N", "Ga", "N", "In", "N", "Ga", "N", "Ga", "N", "Ga", "N", "Al", "N"], "positions_A": [[1.282, 0.02, 1.86], [3.238, -0.002, 1.825], [3.857, 1.584, 0.874], [0.678, 1.586, 0.825], [1.286, 4.771, 4.594], [3.241, 4.771, 4.587], [3.876, 6.365, 3.665], [0.649, 0.015, 3.696], [1.29, 3.178, 7.355], [3.242, 3.166, 7.333], [3.875, 4.775, 6.433], [0.652, 4.775, 6.44], [1.299, 1.598, 10.148], [3.266, 1.597, 10.2], [3.874, 3.16, 9.169], [0.647, 3.164, 9.191], [1.28, 3.159, 1.848], [3.238, 3.175, 1.819], [3.925, 4.77, 0.94], [0.586, 4.774, 1.065], [1.29, 1.593, 4.615], [3.241, 1.591, 4.579], [3.878, 3.178, 3.661], [0.648, 3.167, 3.687], [1.288, 0.007, 7.36], [3.242, 0.018, 7.339], [3.884, 1.591, 6.408], [0.645, 1.592, 6.442], [1.254, 4.774, 10.081], [3.183, 4.774, 9.956], [3.876, 6.391, 9.177], [0.644, 0.025, 9.199], [6.47, 0.014, 1.83], [8.413, 0.019, 1.877], [9.068, 1.563, 0.903], [5.808, 1.587, 0.879], [6.466, 4.772, 4.59], [8.421, 4.768, 4.598], [9.059, 6.368, 3.697], [5.827, 0.002, 3.669], [6.466, 3.182, 7.357], [8.417, 3.183, 7.349], [9.058, 4.775, 6.438], [5.829, 4.775, 6.435], [6.451, 1.6, 10.152], [8.405, 1.614, 10.123], [9.061, 3.174, 9.177], [5.828, 3.183, 9.201], [6.472, 3.165, 1.817], [8.42, 3.161, 1.82], [9.015, 4.797, 0.95], [5.867, 4.774, 0.908], [6.468, 1.591, 4.593], [8.417, 1.596, 4.604], [9.057, 3.177, 3.669], [5.832, 3.18, 3.661], [6.467, 0.003, 7.362], [8.419, 0.003, 7.362], [9.056, 1.593, 6.437], [5.833, 1.591, 6.433], [6.506, 4.771, 10.109], [8.452, 4.763, 10.096], [9.057, 6.383, 9.204], [5.833, 0.005, 9.211], [1.309, -0.003, 12.889], [3.248, 0.112, 12.958], [3.866, 1.601, 12.021], [0.643, 1.598, 11.988], [1.32, 4.761, 15.728], [3.235, 4.756, 15.803], [3.904, 6.338, 14.785], [0.779, 6.215, 14.725], [1.244, 3.197, 12.933], [3.188, 3.058, 12.986], [3.873, 4.75, 11.942], [0.671, 4.776, 11.939], [1.274, 1.618, 15.72], [3.374, 1.585, 15.654], [3.904, 3.191, 14.786], [0.554, 3.345, 14.75], [6.464, 0.017, 12.893], [8.388, 0.014, 12.749], [9.063, 1.623, 11.954], [5.77, 1.613, 11.998], [6.434, 4.759, 15.768], [8.359, 4.652, 15.797], [9.037, 6.332, 14.745], [5.882, 6.355, 14.778], [6.513, 3.172, 12.939], [8.467, 3.185, 12.984], [9.062, 4.759, 11.943], [5.982, 4.756, 11.971], [6.492, 1.608, 15.727], [8.447, 1.712, 15.764], [9.035, 3.214, 14.809], [5.845, 3.192, 14.777], [1.298, 3.205, 18.564], [3.24, 3.311, 18.624], [3.845, 4.771, 17.633], [0.671, 4.775, 17.54], [1.305, 1.574, 21.348], [3.21, 1.568, 21.359], [3.903, 3.18, 20.452], [0.777, 3.07, 20.401], [1.233, 6.348, 18.59], [3.178, 6.209, 18.64], [3.909, 1.563, 17.668], [0.615, 1.597, 17.725], [1.313, 4.807, 21.427], [3.422, 4.768, 21.429], [3.902, -0.02, 20.439], [0.551, 0.126, 20.408], [6.468, 3.21, 18.537], [8.388, 3.21, 18.458], [9.074, 4.771, 17.59], [5.749, 4.786, 17.611], [6.448, 1.565, 21.376], [8.37, 1.447, 21.44], [9.034, 3.169, 20.447], [5.876, 3.174, 20.417], [6.516, 6.33, 18.561], [8.467, 6.34, 18.616], [9.021, 1.596, 17.628], [6.015, 1.574, 17.609], [6.452, 4.793, 21.383], [8.405, 4.914, 21.442], [9.029, 0.013, 20.448], [5.839, 0.001, 20.395]]}, "run_times": ["r²SCAN+rVV10 relaxation of a strained layer in VASP, 2 runs (4 to 32 atoms): 87 to 1,997 s each on 16 vCPUs (AMD EPYC, Intel Xeon).", "r²SCAN and HSE06 levels of a strained layer in VASP, 2 runs (4 to 32 atoms): 257 to 4,900 s each on 16 vCPUs (AMD EPYC).", "r²SCAN levels of a strained layer, without and with spin–orbit coupling, in VASP, 2 runs (4 to 32 atoms): 47 to 1,257 s each on 16 vCPUs (AMD EPYC).", "r²SCAN relaxation of the superlattice in VASP (128 atoms): 1,558 s on 60 vCPUs (AMD EPYC)."]}